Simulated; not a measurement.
{"material": "C2/m CuAl(001) on Pm-3m ScPd₃(100)", "family": "joints between two conductors", "design": {"substrate": "ScPd3", "film": "CuAl", "fit": 1}, "method": "One abrupt interface between two stoichiometric slabs in vacuum, at 0 K, with the film strained to the substrate. Indices are on the axes of each space group's standard setting. Each crystal was relaxed beforehand in r²SCAN+rVV10 in VASP. The learned potential PET-MAD ranked its faces and endings, and with D3 chose the arrangement, and but for magnetic metals and some other magnets set the film's thinning and inner displacements and each slab's far face, which DFT holds as they are. r²SCAN+rVV10 in our DFT code (PAW, 480 eV, dipole correction) relaxed up to 6 Å on each side of the interface, and the same atoms of each slab alone, for up to three pairs of endings. The values are those of the pair with the highest work of separation less the cost of its two cuts, which is the potential's less what the bare slabs gain in DFT.", "check_against_measurements": {"summary": "The works were compared with published values for 30 pairs. The 6 pairs of solid elements, whose values rest on estimated surface energies, were 0.27 J/m² off (root mean square), but the 24 of a metal on a carbide, nitride or boride, mostly measured as liquid drops and then raised by 28% (the median by which the solid metals' calculated surface energies exceed their liquids' measured surface tensions), were 1.3 J/m² too high on average, and their differences hardly beat predicting none (1.15 against 1.26 J/m²). The work functions of 41 faces, nearly all of elements, were 0.31 eV off, and 0.11 eV too low on average. Works between other compounds, and the distance, are unchecked. About a fifth of the library was added after this comparison: most of its magnets, ordered alloys and semimetals, every crystal of over 24 atoms, and those with Pr, Nd or a noble gas.", "properties": {"work of separation": {"bar": "missed, with an error in a change of 1.18 J/m², against a bar of 0.45 and 1.44 for predicting no change", "least_change_taken_as_resolved": "1.45 J/m²"}, "contact potential": {"bar": "missed, with an error in a change of 0.41 eV, against a bar of 0.30 and 0.82 for predicting no change", "least_change_taken_as_resolved": "0.45 eV"}}}, "warnings": ["Nothing tests how far the two crystals would react in time, or whether this interface could be grown. Other faces, endings or oxygen contents can give very different values."], "substrate": {"formula": "ScPd3", "space_group": "Pm-3m", "lattice_lengths_A": [3.966, 3.966, 3.966], "face": "(100)", "cells_in_the_ending": 1, "outer_planes_before_relaxing": "Pd₂, ScPd at 2.0 Å", "on_the_relaxed_bare_face": "each element's outermost atom lies at a depth of 0.0 Å for Pd and 1.9 Å for Sc", "bare_work_function_eV": 4.78}, "film": {"formula": "CuAl", "space_group": "C2/m", "lattice_lengths_A": [11.932, 4.062, 6.834], "face": "(001)", "cells_in_the_ending": 1, "outer_planes_before_relaxing": "CuAl₂, Cu₂ at 1.3 Å, Al₂ at 2.7 Å", "on_the_relaxed_bare_face": "each element's outermost atom lies at a depth of 0.0 Å for Al and 0.0 Å for Cu", "note": "The lattice lengths are the unstrained crystal's, and the bare levels the strained film's.", "bare_work_function_eV": 3.95}, "fit": "2 cells of CuAl(001) on 3 of ScPd₃(100), with [010] along [010], in 47.2 Å² and 96 atoms; the film is strained by −0.3% and −2.4% in the plane and +1.0% along its normal", "values": {"work_of_separation_J_per_m2": 4.56, "shortest_distance_across_A": 2.43, "contact_potential_eV": -0.83}, "standard_errors": {}, "definitions": {"work_of_separation_J_per_m2": "The energy to part the interface into two relaxed slabs, with the film still strained.", "shortest_distance_across_A": "The shortest distance between an atom of the substrate and one of the film.", "contact_potential_eV": "The film's work function less the substrate's, on the bare faces that join."}, "search": ["the learned potential PET-MAD, with D3's dispersion, relaxed 48 placings of 6 pairs of endings, and has a work of separation of 4.78 J/m² for this one", "ScPd₃ ends, before relaxing and in one cell of its face, in Pd₂, ScPd at 2.0 Å", "CuAl ends, before relaxing and in one cell of its face, in CuAl₂, Cu₂ at 1.3 Å, Al₂ at 2.7 Å"], "other_endings": ["in the same DFT with CuAl ending in Cu₂, Al₂ at 1.4 Å, Al at 1.7 Å, Cu₂ at 3.0 Å, which ranks 0.94 J/m² behind: contact potential −0.31 eV and work of separation 3.60 J/m², with a bare work function of 4.47 eV for CuAl and Cu–Pd nearest across (its joined cell's furthest atom, of Cu, moved 0.19 Å)", "in the same DFT with ScPd₃ ending in ScPd, Pd₂ at 2.0 Å, which ranks 0.98 J/m² behind: contact potential −0.19 eV and work of separation 3.53 J/m², with a bare work function of 4.14 eV for ScPd₃ and Al–Pd nearest across (its joined cell's furthest atom, of Al, moved 0.33 Å)"], "bonding": "shortest distance across 2.43 Å (Al–Pd, the film's atom first); contacts within 1.17 times their covalent radii and 0.7 Å of both atoms' shortest: Al–Pd 33.9 per nm² at 2.43–2.71 Å, Cu–Pd 25.4 per nm² at 2.62–3.06 Å", "structure": {"cell_A": [[3.966, 0.0, 0.0], [0.0, 11.897, 0.0], [0.0, 0.0, 40.32]], "symbols": "Sc Pd Pd Pd Sc Pd Pd Pd Sc Pd Pd Pd Sc Pd Pd Pd Sc Pd Pd Pd Sc Pd Pd Pd Sc Pd Pd Pd Sc Pd Pd Pd Sc Pd Pd Pd Cu Cu Al Al Al Cu Cu Al Cu Al Cu Cu Al Al Al Cu Cu Al Cu Al Cu Cu Al Al Al Cu Cu Al Cu Al Cu Cu Al Al Al Cu Cu Al Cu Al Cu Cu Al Al Al Cu Cu Al Cu Al Cu Cu Al Al Al Cu Cu Al Cu Al", "substrate_atoms": 36, "positions_from_the_learned_potential_A": [[0.0, 11.9, 6.63], [1.98, 1.98, 6.63], [3.96, 1.98, 8.55], [1.98, 11.9, 8.55], [0.0, 11.9, 10.57], [1.98, 1.98, 10.54], [0.0, 1.98, 12.52], [1.98, 0.0, 12.51], [0.0, 11.87, 14.46], [1.98, 1.98, 14.47], [0.0, 1.99, 16.41], [1.98, 11.9, 16.57], [0.0, 3.97, 6.63], [1.98, 5.95, 6.63], [3.96, 5.95, 8.55], [1.98, 3.96, 8.55], [0.0, 3.96, 10.57], [1.98, 5.95, 10.54], [0.0, 5.95, 12.52], [1.98, 3.96, 12.51], [0.0, 3.99, 14.46], [1.98, 5.93, 14.5], [0.0, 5.94, 16.57], [1.98, 3.97, 16.54], [0.0, 7.93, 6.63], [1.98, 9.91, 6.63], [3.96, 9.91, 8.55], [1.98, 7.93, 8.55], [0.0, 7.93, 10.57], [1.98, 9.92, 10.54], [0.0, 9.91, 12.52], [1.98, 7.93, 12.53], [3.96, 7.93, 14.46], [1.98, 9.94, 14.5], [0.0, 9.92, 16.55], [1.98, 7.93, 16.42], [1.99, 11.44, 33.69], [0.0, 9.81, 33.62], [1.98, 1.76, 32.52], [0.0, 11.8, 32.4], [1.98, 9.63, 32.07], [0.0, 1.62, 30.77], [1.99, 0.0, 30.75], [0.0, 8.29, 29.51], [1.99, 9.73, 29.47], [0.01, 11.16, 29.46], [0.01, 1.58, 28.21], [1.99, 11.87, 28.12], [1.99, 9.77, 26.9], [1.99, 1.84, 26.65], [0.0, 11.76, 26.41], [0.0, 9.65, 25.19], [1.99, 8.05, 25.1], [1.99, 10.36, 23.84], [0.01, 11.79, 23.82], [1.99, 1.33, 23.8], [0.0, 9.61, 22.53], [1.99, 8.0, 22.49], [0.0, 11.87, 21.26], [1.99, 9.83, 20.99], [1.99, 1.91, 20.8], [1.98, 11.75, 19.59], [0.0, 10.08, 19.57], [0.0, 0.22, 18.1], [1.98, 1.99, 18.28], [1.99, 9.73, 18.06], [0.0, 5.49, 33.69], [1.99, 3.86, 33.62], [0.0, 7.71, 32.52], [1.99, 5.85, 32.4], [0.0, 3.68, 32.07], [1.99, 7.56, 30.77], [0.0, 5.95, 30.75], [1.99, 2.35, 29.51], [0.0, 3.78, 29.47], [1.99, 5.21, 29.46], [1.99, 7.52, 28.21], [0.01, 5.92, 28.12], [0.0, 3.82, 26.9], [0.01, 7.79, 26.65], [1.99, 5.81, 26.41], [1.99, 3.7, 25.19], [0.01, 2.1, 25.1], [0.0, 4.41, 23.84], [1.99, 5.84, 23.82], [0.01, 7.28, 23.8], [1.99, 3.66, 22.53], [0.0, 2.05, 22.49], [1.98, 5.92, 21.25], [0.0, 3.89, 21.01], [0.0, 7.85, 20.81], [0.0, 5.8, 19.58], [1.99, 4.12, 19.57], [1.98, 6.14, 18.08], [0.0, 7.94, 18.31], [0.0, 3.76, 18.08]], "relaxed_positions_A": [[0.0, 11.9, 6.63], [1.98, 1.98, 6.63], [3.96, 1.98, 8.55], [1.98, 11.9, 8.55], [0.0, 11.9, 10.57], [1.98, 1.98, 10.54], [-0.0, 1.98, 12.52], [1.98, -0.0, 12.52], [0.0, 11.89, 14.43], [1.98, 1.98, 14.48], [0.0, 1.98, 16.4], [1.98, 11.91, 16.56], [0.0, 3.97, 6.63], [1.98, 5.95, 6.63], [3.96, 5.95, 8.55], [1.98, 3.96, 8.55], [0.0, 3.96, 10.57], [1.98, 5.95, 10.54], [-0.0, 5.95, 12.53], [1.98, 3.97, 12.52], [0.0, 3.98, 14.43], [1.98, 5.94, 14.53], [0.0, 5.94, 16.57], [1.98, 3.96, 16.53], [0.0, 7.93, 6.63], [1.98, 9.91, 6.63], [3.96, 9.91, 8.55], [1.98, 7.93, 8.55], [0.0, 7.93, 10.57], [1.98, 9.92, 10.54], [-0.0, 9.91, 12.53], [1.98, 7.94, 12.55], [3.97, 7.93, 14.45], [1.98, 9.94, 14.53], [0.0, 9.92, 16.55], [1.98, 7.93, 16.43], [1.98, 11.43, 33.74], [-0.0, 9.81, 33.67], [1.98, 1.76, 32.56], [0.0, 11.8, 32.45], [1.98, 9.63, 32.12], [-0.0, 1.61, 30.82], [1.98, -0.0, 30.79], [0.0, 8.29, 29.56], [1.98, 9.73, 29.52], [0.0, 11.16, 29.5], [0.0, 1.57, 28.26], [1.99, 11.87, 28.16], [1.98, 9.77, 26.94], [1.98, 1.84, 26.7], [0.0, 11.75, 26.46], [0.0, 9.65, 25.24], [1.98, 8.05, 25.14], [1.98, 10.36, 23.89], [0.0, 11.79, 23.87], [1.98, 1.32, 23.85], [0.0, 9.62, 22.58], [1.98, 7.98, 22.53], [0.0, 11.87, 21.26], [1.98, 9.81, 20.99], [1.98, 1.9, 20.82], [1.98, 11.75, 19.61], [0.0, 10.07, 19.56], [0.0, 0.24, 18.12], [1.98, 1.99, 18.28], [1.98, 9.78, 18.04], [0.0, 5.48, 33.74], [1.98, 3.86, 33.67], [-0.0, 7.71, 32.56], [1.98, 5.85, 32.45], [-0.0, 3.68, 32.12], [1.98, 7.56, 30.82], [0.0, 5.95, 30.79], [1.98, 2.34, 29.56], [0.0, 3.78, 29.52], [1.98, 5.21, 29.5], [1.98, 7.52, 28.26], [0.0, 5.92, 28.16], [-0.0, 3.82, 26.94], [0.0, 7.79, 26.7], [1.98, 5.8, 26.46], [1.98, 3.7, 25.24], [0.0, 2.1, 25.14], [0.0, 4.41, 23.89], [1.98, 5.84, 23.87], [0.0, 7.27, 23.85], [1.98, 3.67, 22.58], [0.0, 2.03, 22.53], [1.98, 5.93, 21.24], [0.0, 3.87, 21.02], [0.0, 7.85, 20.84], [0.0, 5.79, 19.6], [1.98, 4.11, 19.58], [1.98, 6.1, 18.07], [0.0, 7.93, 18.3], [0.0, 3.74, 18.08]], "largest_force_eV_per_A": 0.012}, "run_times": ["structure search with the learned potential PET-MAD and D3 (96 atoms): 147 s on 16 vCPUs (Intel Xeon).", "r²SCAN+rVV10 relaxation of a slab in our DFT code, 7 runs (36 to 96 atoms): 29 to 229 s each on 16 vCPUs (AMD EPYC, Intel Xeon).", "r²SCAN+rVV10 single point of a slab in our DFT code, 7 runs (36 to 96 atoms): 30 to 405 s each on 16 vCPUs (AMD EPYC, Intel Xeon)."]}